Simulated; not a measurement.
{"material": "monolayer WSSe (S side down) on Ir(111)", "family": "contacts to monolayer semiconductors", "design": {"channel": "S-down-WSSe", "contact": "Ir", "face": null}, "system": "monolayer WSSe (S side down) on Ir(111)", "channel": "WSSe (S side down)", "contact": "Ir", "contact_structure": "fcc", "contact_face": "(111)", "method": "One unstrained sheet on a slab of the contact, relaxed in r²SCAN+rVV10 by our DFT code, with 0.1 eV of Gaussian smearing, from a structure that the learned potential PET-MAD had chosen and relaxed. The free sheet's HSE06 band edges, with spin–orbit shifts from r²SCAN in VASP, are placed by the electrostatic potential at the sheet's innermost atoms. The values are the cells' weighted mean.", "check_against_measurements": {"summary": "Against published spectra of 18 monolayers on clean conductors (such as those of Bruix et al.), hole barriers were 0.20 eV off (root mean square, and 0.64 at worst), and the change from one channel to another 0.13 eV off, while three monolayer transistors' electron barriers (Xing et al. and Liu et al.) were 0.16 to 0.63 eV under the calculated ones. The change from one contact to another is much less sure: in those spectra it was 0.23 eV off, no better than predicting no change (0.20), and in devices, mostly of thicker flakes that were calculated as one sheet, it was 0.34 eV off against 0.42, a gain that rests on one laboratory's series, with only 5 of 14 large calculated changes measured at half their size or more. One more measured contact gave no result, as its relaxation didn't settle. A later comparison, with one spectrum each of MoSSe, WSSe, PtTe₂, phosphorene, arsenene and PbI₂ (such as that of Sakano et al.), was worse: their hole barriers were 0.38 eV off (0.73 for phosphorene), and a change of channel 0.41 eV, against 0.73 for predicting none. Beyond those, only the dichalcogenides of Mo and W, PtSe₂, InSe and GaSe were compared. The other properties, the metallic compounds and most of the other contacts weren't.", "properties": {"electron barrier": {"bar": "missed, with an error of 0.23 eV in a change of contact in spectra, against 0.20 for predicting no change, though it met the bar in devices and, over all the spectra, for a change of channel", "least_change_taken_as_resolved": "0.45 eV"}, "hole barrier": {"bar": "missed, with an error of 0.23 eV in a change of contact in spectra, against 0.20 for predicting no change, though it met the bar in devices and, over all the spectra, for a change of channel", "least_change_taken_as_resolved": "0.45 eV"}}, "failed": {"a barrier's change between two contacts, against spectra": "an error in a change of 0.23 eV, against a bar of 0.40 and 0.20 for predicting no change, though it beat that against devices"}}, "limits": "This is an ideal, clean and static contact to an undoped sheet, unlike a metal that is evaporated straight onto one. The free sheet's edges are moved rigidly, which leaves out the contact's screening of the gap and the mixing of their states. Barriers read from transistors can be far lower. Only pure Fe, Co and Ni have spin, and no charge density wave is looked for, though a contact's free top layer can relax into one. The sheet can shift one thin slab's work function by up to about 0.3 eV.", "notes": ["its edges are moved with the potential at its middle, so once carriers enter a band that lies on one side, the barriers can be off by about 0.3 eV"], "caution": "Some of these results are doubtful; see the notes after them.", "definitions": "The electron barrier is the sheet's conduction edge less the Fermi level, and the hole barrier the Fermi level less its valence edge. The spacing is between the two facing planes of atoms. The work of separation parts the two without letting either relax.", "free_sheet": {"structure": "Janus 2H", "lattice_A": [3.233, 3.233], "ionisation_energy_eV": 5.964, "electron_affinity_eV": 4.034}, "values": {"electron_barrier_eV": 0.787, "hole_barrier_eV": 1.143, "work_function_of_slab_underside_eV": 5.636, "vacuum_level_change_on_adding_sheet_eV": -1.525, "rigid_work_of_separation_J_per_m2": 1.108, "spacing_between_outer_planes_A": 2.387}, "cells": [{"contact_thickness": "4 planes", "contact_strains": [-0.0076, -0.0076], "area_A2": 81.47, "weight": 0.5, "values": {"electron_barrier_eV": 0.793, "hole_barrier_eV": 1.137, "work_function_of_slab_underside_eV": 5.604, "vacuum_level_change_on_adding_sheet_eV": -1.483, "rigid_work_of_separation_J_per_m2": 1.062, "spacing_between_outer_planes_A": 2.398}, "largest_force_eV_per_A": 0.037, "structure_from_learned_potential": {"cell_A": [[9.699, 0.0, 0.0], [-4.849, 8.4, 0.0], [0.0, 0.0, 26.309]], "symbols": ["W", "S", "Se", "W", "S", "Se", "W", "S", "Se", "W", "S", "Se", "W", "S", "Se", "W", "S", "Se", "W", "S", "Se", "W", "S", "Se", "W", "S", "Se", "Ir", "Ir", "Ir", "Ir", "Ir", "Ir", "Ir", "Ir", "Ir", "Ir", "Ir", "Ir", "Ir", "Ir", "Ir", "Ir", "Ir", "Ir", "Ir", "Ir", "Ir", "Ir", "Ir", "Ir", "Ir", "Ir", "Ir", "Ir", "Ir", "Ir", "Ir", "Ir", "Ir", "Ir", "Ir", "Ir", "Ir", "Ir", "Ir", "Ir", "Ir", "Ir", "Ir", "Ir", "Ir", "Ir", "Ir", "Ir", "Ir", "Ir", "Ir", "Ir"], "positions_A": [[3.727, 5.442, 17.542], [3.723, 7.323, 16.046], [3.724, 7.323, 19.232], [2.091, 8.261, 17.543], [2.196, 10.127, 16.028], [2.13, 10.099, 19.275], [0.52, 11.028, 17.572], [0.543, 12.838, 16.027], [0.479, 12.894, 19.274], [6.948, 5.42, 17.587], [6.914, 7.244, 16.027], [6.923, 7.314, 19.274], [5.349, 8.269, 17.543], [5.386, 10.212, 16.027], [5.37, 10.127, 19.275], [3.758, 11.069, 17.587], [3.724, 12.923, 16.05], [3.723, 12.923, 19.309], [10.16, 5.482, 17.587], [10.089, 7.319, 16.026], [10.171, 7.348, 19.275], [8.532, 8.244, 17.574], [8.572, 10.122, 16.06], [8.572, 10.122, 19.27], [6.964, 11.098, 17.573], [6.908, 12.999, 16.028], [6.966, 12.956, 19.274], [-0.026, 0.001, 13.52], [2.62, 0.655, 13.532], [0.712, 2.531, 13.669], [-1.121, 4.526, 13.73], [-2.962, 6.53, 13.674], [5.212, 1.302, 13.533], [3.355, 3.223, 13.532], [1.536, 5.117, 13.673], [-0.31, 7.11, 13.669], [7.762, 1.931, 13.674], [5.935, 3.936, 13.671], [4.112, 5.84, 13.521], [2.252, 7.739, 13.521], [3.73, 7.323, 11.378], [-3.357, 7.969, 11.378], [-0.373, 1.508, 11.378], [7.461, 3.446, 11.378], [5.596, 5.384, 11.378], [4.103, 0.215, 11.378], [2.238, 2.154, 11.378], [0.373, 4.092, 11.378], [-1.492, 6.03, 11.378], [6.715, 0.862, 11.378], [4.85, 2.8, 11.378], [2.984, 4.738, 11.378], [1.119, 6.677, 11.378], [2.611, 6.246, 9.187], [5.222, 6.892, 9.187], [8.207, 0.431, 9.187], [6.342, 2.369, 9.187], [4.476, 4.308, 9.187], [-1.865, 7.538, 9.187], [1.119, 1.077, 9.187], [-0.746, 3.015, 9.187], [-2.611, 4.954, 9.187], [0.746, 8.184, 9.187], [3.73, 1.723, 9.187], [1.865, 3.661, 9.187], [0.0, 5.6, 9.187], [1.492, 5.169, 7.0], [4.103, 5.815, 7.0], [2.238, 7.753, 7.0], [5.222, 1.292, 7.0], [3.357, 3.231, 7.0], [-2.984, 6.461, 7.0], [-4.85, 8.4, 7.0], [7.834, 1.938, 7.0], [5.969, 3.877, 7.0], [-0.373, 7.107, 7.0], [2.611, 0.646, 7.0], [0.746, 2.584, 7.0], [-1.119, 4.523, 7.0]]}, "structure_after_dft": {"cell_A": [[9.699, 0.0, 0.0], [-4.849, 8.4, 0.0], [0.0, 0.0, 26.309]], "symbols": ["W", "S", "Se", "W", "S", "Se", "W", "S", "Se", "W", "S", "Se", "W", "S", "Se", "W", "S", "Se", "W", "S", "Se", "W", "S", "Se", "W", "S", "Se", "Ir", "Ir", "Ir", "Ir", "Ir", "Ir", "Ir", "Ir", "Ir", "Ir", "Ir", "Ir", "Ir", "Ir", "Ir", "Ir", "Ir", "Ir", "Ir", "Ir", "Ir", "Ir", "Ir", "Ir", "Ir", "Ir", "Ir", "Ir", "Ir", "Ir", "Ir", "Ir", "Ir", "Ir", "Ir", "Ir", "Ir", "Ir", "Ir", "Ir", "Ir", "Ir", "Ir", "Ir", "Ir", "Ir", "Ir", "Ir", "Ir", "Ir", "Ir", "Ir"], "positions_A": [[3.739, 5.45, 17.515], [3.729, 7.327, 15.985], [3.729, 7.326, 19.204], [2.099, 8.256, 17.515], [2.214, 10.129, 15.998], [2.141, 10.091, 19.253], [0.528, 11.018, 17.562], [0.572, 12.823, 15.996], [0.478, 12.893, 19.249], [6.96, 5.42, 17.579], [6.915, 7.237, 15.999], [6.918, 7.319, 19.253], [5.35, 8.274, 17.515], [5.398, 10.243, 15.996], [5.384, 10.128, 19.249], [3.764, 11.077, 17.58], [3.729, 12.926, 16.027], [3.729, 12.926, 19.297], [10.162, 5.481, 17.58], [10.068, 7.312, 15.996], [10.175, 7.358, 19.249], [8.527, 8.253, 17.562], [8.579, 10.127, 16.022], [8.579, 10.127, 19.263], [6.982, 11.108, 17.562], [6.908, 13.012, 15.998], [6.978, 12.969, 19.253], [-0.022, -0.007, 13.525], [2.629, 0.658, 13.532], [0.722, 2.521, 13.662], [-1.12, 4.523, 13.725], [-2.964, 6.528, 13.656], [5.204, 1.302, 13.532], [3.359, 3.209, 13.532], [1.54, 5.118, 13.656], [-0.306, 7.119, 13.662], [7.765, 1.923, 13.657], [5.926, 3.929, 13.662], [4.108, 5.837, 13.524], [2.255, 7.738, 13.525], [3.73, 7.323, 11.39], [-3.357, 7.969, 11.39], [-0.373, 1.508, 11.39], [7.461, 3.446, 11.39], [5.596, 5.384, 11.39], [4.103, 0.215, 11.39], [2.238, 2.154, 11.39], [0.373, 4.092, 11.39], [-1.492, 6.03, 11.39], [6.715, 0.862, 11.39], [4.85, 2.8, 11.39], [2.984, 4.738, 11.39], [1.119, 6.677, 11.39], [2.611, 6.246, 9.201], [5.222, 6.892, 9.201], [8.207, 0.431, 9.201], [6.342, 2.369, 9.201], [4.476, 4.308, 9.201], [-1.865, 7.538, 9.201], [1.119, 1.077, 9.201], [-0.746, 3.015, 9.201], [-2.611, 4.954, 9.201], [0.746, 8.184, 9.201], [3.73, 1.723, 9.201], [1.865, 3.661, 9.201], [0.0, 5.6, 9.201], [1.492, 5.169, 7.018], [4.103, 5.815, 7.018], [2.238, 7.753, 7.018], [5.222, 1.292, 7.018], [3.357, 3.231, 7.018], [-2.984, 6.461, 7.018], [-4.85, 8.4, 7.018], [7.834, 1.938, 7.018], [5.969, 3.877, 7.018], [-0.373, 7.107, 7.018], [2.611, 0.646, 7.018], [0.746, 2.584, 7.018], [-1.119, 4.523, 7.018]]}}, {"contact_thickness": "5 planes", "contact_strains": [-0.0076, -0.0076], "area_A2": 81.47, "weight": 0.5, "values": {"electron_barrier_eV": 0.781, "hole_barrier_eV": 1.149, "work_function_of_slab_underside_eV": 5.668, "vacuum_level_change_on_adding_sheet_eV": -1.566, "rigid_work_of_separation_J_per_m2": 1.153, "spacing_between_outer_planes_A": 2.377}, "largest_force_eV_per_A": 0.017, "structure_from_learned_potential": {"cell_A": [[9.699, 0.0, 0.0], [-4.849, 8.4, 0.0], [0.0, 0.0, 28.548]], "symbols": ["W", "S", "Se", "W", "S", "Se", "W", "S", "Se", "W", "S", "Se", "W", "S", "Se", "W", "S", "Se", "W", "S", "Se", "W", "S", "Se", "W", "S", "Se", "Ir", "Ir", "Ir", "Ir", "Ir", "Ir", "Ir", "Ir", "Ir", "Ir", "Ir", "Ir", "Ir", "Ir", "Ir", "Ir", "Ir", "Ir", "Ir", "Ir", "Ir", "Ir", "Ir", "Ir", "Ir", "Ir", "Ir", "Ir", "Ir", "Ir", "Ir", "Ir", "Ir", "Ir", "Ir", "Ir", "Ir", "Ir", "Ir", "Ir", "Ir", "Ir", "Ir", "Ir", "Ir", "Ir", "Ir", "Ir", "Ir", "Ir", "Ir", "Ir", "Ir", "Ir", "Ir", "Ir", "Ir", "Ir", "Ir", "Ir", "Ir", "Ir", "Ir", "Ir", "Ir"], "positions_A": [[2.269, 5.904, 19.825], [2.233, 7.756, 18.289], [2.233, 7.757, 21.548], [0.609, 8.652, 19.824], [0.573, 10.475, 18.264], [0.583, 10.547, 21.511], [-0.99, 11.503, 19.779], [-0.952, 13.448, 18.264], [-0.968, 13.361, 21.512], [5.475, 5.933, 19.81], [5.416, 7.835, 18.264], [5.476, 7.791, 21.511], [3.819, 8.716, 19.826], [3.747, 10.552, 18.262], [3.83, 10.582, 21.512], [2.192, 11.477, 19.81], [2.233, 13.356, 18.296], [2.233, 13.356, 21.506], [8.73, 5.861, 19.809], [8.753, 7.67, 18.264], [8.687, 7.727, 21.511], [7.086, 8.676, 19.778], [7.082, 10.557, 18.282], [7.083, 10.557, 21.469], [5.45, 11.494, 19.779], [5.559, 13.36, 18.264], [5.49, 13.332, 21.512], [0.045, -0.054, 15.92], [2.62, 0.671, 15.761], [0.761, 2.569, 15.761], [-1.128, 4.531, 15.772], [-2.986, 6.453, 15.771], [5.246, 1.362, 15.918], [3.332, 3.23, 15.76], [1.42, 5.161, 15.921], [-0.406, 7.167, 15.915], [7.899, 1.94, 15.913], [5.977, 3.884, 15.771], [4.069, 5.76, 15.914], [2.237, 7.756, 15.974], [3.73, 7.323, 13.63], [-3.357, 7.969, 13.63], [-0.373, 1.508, 13.63], [7.461, 3.446, 13.63], [5.596, 5.384, 13.63], [4.103, 0.215, 13.63], [2.238, 2.154, 13.63], [0.373, 4.092, 13.63], [-1.492, 6.03, 13.63], [6.715, 0.862, 13.63], [4.85, 2.8, 13.63], [2.984, 4.738, 13.63], [1.119, 6.677, 13.63], [2.611, 6.246, 11.403], [5.222, 6.892, 11.403], [8.207, 0.431, 11.403], [6.342, 2.369, 11.403], [4.476, 4.308, 11.403], [-1.865, 7.538, 11.403], [1.119, 1.077, 11.403], [-0.746, 3.015, 11.403], [-2.611, 4.954, 11.403], [0.746, 8.184, 11.403], [3.73, 1.723, 11.403], [1.865, 3.661, 11.403], [0.0, 5.6, 11.403], [1.492, 5.169, 9.179], [4.103, 5.815, 9.179], [2.238, 7.753, 9.179], [5.222, 1.292, 9.179], [3.357, 3.231, 9.179], [-2.984, 6.461, 9.179], [-4.85, 8.4, 9.179], [7.834, 1.938, 9.179], [5.969, 3.877, 9.179], [-0.373, 7.107, 9.179], [2.611, 0.646, 9.179], [0.746, 2.584, 9.179], [-1.119, 4.523, 9.179], [0.373, 4.092, 7.0], [2.984, 4.738, 7.0], [1.119, 6.677, 7.0], [4.103, 0.215, 7.0], [2.238, 2.154, 7.0], [5.596, 5.384, 7.0], [3.73, 7.323, 7.0], [6.715, 0.862, 7.0], [4.85, 2.8, 7.0], [-1.492, 6.03, 7.0], [-3.357, 7.969, 7.0], [-0.373, 1.508, 7.0], [7.461, 3.446, 7.0]]}, "structure_after_dft": {"cell_A": [[9.699, 0.0, 0.0], [-4.849, 8.4, 0.0], [0.0, 0.0, 28.548]], "symbols": ["W", "S", "Se", "W", "S", "Se", "W", "S", "Se", "W", "S", "Se", "W", "S", "Se", "W", "S", "Se", "W", "S", "Se", "W", "S", "Se", "W", "S", "Se", "Ir", "Ir", "Ir", "Ir", "Ir", "Ir", "Ir", "Ir", "Ir", "Ir", "Ir", "Ir", "Ir", "Ir", "Ir", "Ir", "Ir", "Ir", "Ir", "Ir", "Ir", "Ir", "Ir", "Ir", "Ir", "Ir", "Ir", "Ir", "Ir", "Ir", "Ir", "Ir", "Ir", "Ir", "Ir", "Ir", "Ir", "Ir", "Ir", "Ir", "Ir", "Ir", "Ir", "Ir", "Ir", "Ir", "Ir", "Ir", "Ir", "Ir", "Ir", "Ir", "Ir", "Ir", "Ir", "Ir", "Ir", "Ir", "Ir", "Ir", "Ir", "Ir", "Ir", "Ir", "Ir"], "positions_A": [[2.278, 5.908, 19.804], [2.238, 7.758, 18.259], [2.238, 7.759, 21.522], [0.616, 8.65, 19.803], [0.571, 10.466, 18.222], [0.577, 10.55, 21.473], [-0.996, 11.501, 19.74], [-0.939, 13.473, 18.22], [-0.953, 13.359, 21.471], [5.495, 5.939, 19.782], [5.416, 7.85, 18.222], [5.487, 7.802, 21.473], [3.821, 8.718, 19.803], [3.728, 10.549, 18.22], [3.834, 10.594, 21.471], [2.187, 11.489, 19.782], [2.239, 13.36, 18.229], [2.239, 13.359, 21.482], [8.734, 5.849, 19.782], [8.776, 7.654, 18.22], [8.684, 7.723, 21.471], [7.097, 8.69, 19.739], [7.088, 10.56, 18.194], [7.088, 10.559, 21.434], [5.464, 11.486, 19.74], [5.578, 13.36, 18.222], [5.501, 13.324, 21.473], [0.05, -0.054, 15.902], [2.616, 0.67, 15.765], [0.765, 2.568, 15.766], [-1.139, 4.531, 15.778], [-2.981, 6.439, 15.778], [5.244, 1.362, 15.899], [3.334, 3.222, 15.766], [1.421, 5.153, 15.9], [-0.411, 7.164, 15.902], [7.902, 1.945, 15.902], [5.986, 3.89, 15.778], [4.074, 5.754, 15.904], [2.239, 7.754, 15.966], [3.73, 7.323, 13.635], [-3.357, 7.969, 13.635], [-0.373, 1.508, 13.635], [7.461, 3.446, 13.635], [5.596, 5.384, 13.635], [4.103, 0.215, 13.635], [2.238, 2.154, 13.635], [0.373, 4.092, 13.635], [-1.492, 6.03, 13.635], [6.715, 0.862, 13.635], [4.85, 2.8, 13.635], [2.984, 4.738, 13.635], [1.119, 6.677, 13.635], [2.611, 6.246, 11.423], [5.222, 6.892, 11.423], [8.207, 0.431, 11.423], [6.342, 2.369, 11.423], [4.476, 4.308, 11.423], [-1.865, 7.538, 11.423], [1.119, 1.077, 11.423], [-0.746, 3.015, 11.423], [-2.611, 4.954, 11.423], [0.746, 8.184, 11.423], [3.73, 1.723, 11.423], [1.865, 3.661, 11.423], [0.0, 5.6, 11.423], [1.492, 5.169, 9.204], [4.103, 5.815, 9.204], [2.238, 7.753, 9.204], [5.222, 1.292, 9.204], [3.357, 3.231, 9.204], [-2.984, 6.461, 9.204], [-4.85, 8.4, 9.204], [7.834, 1.938, 9.204], [5.969, 3.877, 9.204], [-0.373, 7.107, 9.204], [2.611, 0.646, 9.204], [0.746, 2.584, 9.204], [-1.119, 4.523, 9.204], [0.373, 4.092, 7.028], [2.984, 4.738, 7.028], [1.119, 6.677, 7.028], [4.103, 0.215, 7.028], [2.238, 2.154, 7.028], [5.596, 5.384, 7.028], [3.73, 7.323, 7.028], [6.715, 0.862, 7.028], [4.85, 2.8, 7.028], [-1.492, 6.03, 7.028], [-3.357, 7.969, 7.028], [-0.373, 1.508, 7.028], [7.461, 3.446, 7.028]]}}], "notes_on_the_results": {"notes": ["the sheet is polar, so its ionisation energy and affinity are those of the side that faces the contact; on the free sheet's far side the vacuum level differs from that side's by −0.71 eV, in r²SCAN", "the sheet is chemically bound, by over 1 J/m², so mixed states may lie in its gap, and the barriers only say where the free sheet's edges would lie"]}, "run_times": ["starting structure from the learned potential PET-MAD, 2 runs (79 to 92 atoms): 58 to 68 s each on 16 vCPUs (AMD EPYC).", "r²SCAN+rVV10 relaxation in our DFT code, 2 runs (79 to 92 atoms): 273 to 478 s each on 16 vCPUs (AMD EPYC).", "r²SCAN+rVV10 single point in our DFT code, 2 runs (79 to 92 atoms): 205 to 213 s each on 60 vCPUs (AMD EPYC, Intel Xeon).", "r²SCAN+rVV10 single points on the whole and its two parts in our DFT code, 2 runs (79 to 92 atoms): 155 to 319 s each on 16 vCPUs (AMD EPYC, Intel Xeon)."]}